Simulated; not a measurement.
{"formula": "CrVO3", "space_group": "P1", "property": "Bader charges", "method": {"name": "r²SCAN+U (U = 1 eV on Cr and 1 eV on V), with Bader's analysis of the density", "program": "our DFT code", "known_error": "In our tests on over 100 crystals, our DFT code's and VASP's mean charges of an element differed by 0.01 e in the median, and by about 0.3 e at most, in perchlorates, where our DFT code's match a calculation with all the electrons."}, "notes": ["A Bader charge is not an oxidation state: in a salt it's usually smaller, and in an alloy it also counts how the atoms share the space.", "Our own script averages the atoms' charges, and gives any maximum of the density on a bond between two like atoms of a non-metal or metalloid to those atoms.", "The remaining notes are on the crystal's structure and ground state.", "In our tests on oxides, the gap in r²SCAN with a U missed measured ones by 0.5 eV on average, and was about as often too wide as too narrow.", "r²SCAN+U can choose the wrong magnetic order, or give one to a crystal that really has none."], "structure": {"cell": {"a": 4.992, "b": 5.429, "c": 8.644, "alpha": 105.4, "beta": 90.03, "gamma": 117.37}, "sites": [["Cr", "1a", 0, 0, 0], ["Cr", "1a", 0.0398, 0.0834, 0.3488], ["Cr", "1a", 0.2496, 0.5006, 0.749], ["Cr", "1a", 0.4982, 0.001, 0.5012], ["V", "1a", 0.2964, 0.5931, 0.0989], ["V", "1a", 0.5461, 0.0936, 0.8485], ["V", "1a", 0.7441, 0.4913, 0.2511], ["V", "1a", 0.7931, 0.5924, 0.5994], ["O", "1a", 0.2004, 0.7946, 0.3009], ["O", "1a", 0.2387, 0.7911, 0.9504], ["O", "1a", 0.2486, 0.7935, 0.646], ["O", "1a", 0.2968, 0.2874, 0.2022], ["O", "1a", 0.294, 0.2914, 0.8942], ["O", "1a", 0.3339, 0.2883, 0.5488], ["O", "1a", 0.7022, 0.7882, 0.8007], ["O", "1a", 0.7423, 0.7961, 0.4535], ["O", "1a", 0.7436, 0.7937, 0.1457], ["O", "1a", 0.7968, 0.2893, 0.3964], ["O", "1a", 0.8019, 0.294, 0.7007], ["O", "1a", 0.8389, 0.289, 0.0499]], "relaxed_in": "r²SCAN+U (U = 1 eV on Cr and 1 eV on V)", "starting_structure": "a calculated one from the Materials Project"}, "values": {"mean_charges_e": {"Cr": 1.86, "V": 1.95, "O": -1.27}, "mean_basin_volumes_Å3": {"Cr": 7.7, "V": 7.8, "O": 11.4}}, "ground_state": {"method": "r²SCAN+U", "program": "our DFT code", "energy_above_hull_meV_per_atom": 5, "magnetic_order": "antiferromagnetic"}, "run_times": {"this_property": ["Our DFT code, r²SCAN+U single point with Bader charges (40 atoms, 112 k-points, spin-polarised): 2.9 min on 16 vCPUs (AMD EPYC)."]}}